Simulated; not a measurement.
{"formula": "KAl3(SO4)2(OH)6", "space_group": "R-3m", "property": "relaxed structure and ground state", "method": {"name": "BEEF-vdW", "program": "VASP 6.6.1", "in_general": "The crystal is relaxed with density functional theory in VASP, a plane-wave PAW code, using BEEF-vdW, a nonlocal van der Waals functional that was trained on molecules, solids and surfaces, with spin. DFT starts from a learned potential's guess (PET-MAD or PET-OMat) where that lies near the starting structure, and from the starting structure too where the guess goes far. A few collinear magnetic orders are tried wherever a moment survives, and the relaxation keeps the starting symmetry unless such an order lowers it. All this is at 0 K, for perfectly ordered crystals, without zero-point energy, spin–orbit coupling or a Hubbard U. VASP gives the energies, forces and stresses, and our own optimiser moves the atoms and the cell, with the stress corrected for the finite cutoff."}, "values": {"volume_Å3_per_atom": 10.04, "density_g_per_cm3": 2.64, "formation_energy_eV_per_atom": -1.805, "band_gap_eV": 5.67, "least_direct_gap_eV": 6.11, "magnetic_order": "none"}, "structure": {"cell": {"a": 7.089, "c": 17.988}, "sites": [["K", "3a", 0, 0, 0], ["Al", "9d", 0.5, 0, 0.5], ["H", "18h", 0.1397, 0.8603, 0.5536], ["S", "6c", 0, 0, 0.2994], ["O", "6c", 0, 0, 0.3805], ["O", "18h", 0.1146, 0.8854, 0.7295], ["O", "18h", 0.126, 0.874, 0.1406]], "relaxed_in": "BEEF-vdW", "starting_structure": "a measured one from the Crystallography Open Database", "before_relaxation": {"space_group": "R-3m", "cell": {"a": 7.02, "c": 17.223}, "sites": [["K", "3a", 0, 0, 0], ["Al", "9d", 0.5, 0, 0.5], ["H", "18h", 0.1593, 0.8407, 0.5467], ["S", "6c", 0, 0, 0.3029], ["O", "6c", 0, 0, 0.3871], ["O", "18h", 0.1155, 0.8845, 0.7266], ["O", "18h", 0.1259, 0.8741, 0.1426]]}}, "measured": ["Measured at an unlisted temperature: a = 7.020 Å and c = 17.223 Å (Neues Jahrbuch für Mineralogie, Monatshefte, page 406, 1976; COD 9009284). The relaxed volume is 6.5% larger. In the measured cell, the relaxed fractional coordinates put every atom but H within 0.12 Å of its measured place, and every H within 0.27 Å. A measured place of H is often rough, above all where it was found with X-rays, which hardly see H and put it too near the atom that it is bonded to."], "notes_on_the_results": {"notes": ["Relaxed KAl₃(SO₄)₂(OH)₆: space group R-3m, 26 atoms in the primitive cell, 10.04 Å³ per atom, 2.64 g/cm³", "Neighbours: K has 12 O (6 at 2.91 and 6 at 2.96 Å). Al has 6 O (4 at 1.91 and 2 at 1.97 Å) [AlO₆ octahedron]. H has 1 O at 0.97 Å, and faces 1 O at 2.08 Å (O–H···O 176°). S has 4 O (1 at 1.46 and 3 at 1.50 Å). O1 has 1 S at 1.46 Å. O2 has 1 S at 1.50 Å, 1 Al at 1.97 Å (S–O–Al 129°) and 1 K at 2.91 Å. O3 has 1 H at 0.97 Å, 2 Al at 1.91 Å (Al–O–Al 137°) and 1 K at 2.96 Å. The shortest Al–Al distance is 3.54 Å and K–Al 3.63 Å.", "DFT ends in this structure both from the starting structure and from a learned potential's guess.", "Formation energy: −1.805 eV per atom, from bcc K (space group Im-3m), fcc Al (space group Fm-3m), H₂ molecules, orthorhombic S₈ (space group Fddd) and O₂ molecules.", "Magnetism: no moments survive from a start with parallel spins.", "Band gap (BEEF-vdW): 5.67 eV, indirect, from the zone-boundary point k = (0.5, 0, 0.5) to Γ. The least direct gap is 6.11 eV, at Γ. Here k is in the reciprocal axes of the conventional cell."]}, "run_times": {"this_calculation": ["VASP, BEEF-vdW single point, 3 runs (26 atoms): from 36 s (3×3×3 k-mesh, spin-polarised, light settings) to 2.5 min (108 k-points) on 32 vCPUs, summing to 4.1 min.", "The learned potential PET-OMat, finite-difference Hessian to precondition DFT's relaxation, 2 runs (26 atoms): 11 to 19 s each on 4 vCPUs (Intel Xeon).", "VASP, BEEF-vdW relaxation, 2 runs (26 atoms): 2.9 min (3×3×3 k-mesh, 5 steps) and 4.0 min (16 k-points, 12 steps) on 32 vCPUs (AMD EPYC).", "VASP, BEEF-vdW single point with band energies (26 atoms, 50 k-points, bands at 41 k-points): 3.1 min on 32 vCPUs (AMD EPYC).", "Together these used 7.6 vCPU-hours."]}}